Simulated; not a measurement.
{"material": "amorphous Ga₁₇In₆Te₇₇", "family": "selector and phase-change alloys", "design": {"base": "Te", "second": "In", "second_percent": 6, "third": "Ga", "third_percent": 17, "fourth": null, "fourth_percent": 0}, "nominal_atomic_percent": {"Ga": 17.0, "In": 6.0, "Te": 77.0}, "method": "One cell of this glass. A learned potential (a NEP) made a melt of about 100 atoms at 1400 K. The DFT code then cooled it on r²SCAN+rVV10's own forces, from 1200 to 300 K at 14 K/ps under 0.3 GPa, at Γ, with large-core PAW datasets, a cutoff of 300 eV, a smearing of 0.15 eV, steps of 12 fs and a loose convergence of the electrons. It then relaxed the atoms and the volume at 0 K, with its usual datasets. One cell's values scatter about the glass's. The load was chosen to bring six trial glasses near their measured densities when a learned potential cooled them. So fast a quench leaves more disorder than a real glass has, and the composition may really crystallise or unmix. The DFT code calculated the cells in r²SCAN+rVV10 at Γ, without spin. A cell counts as relaxed if no force is over 0.15 eV/Å. A learned potential proposes how the ions follow a strain or a field, and directions in which it slides are pinned. That can leave one cell's modulus a fifth too high. The moduli are Voigt's averages, an upper bound. Neighbours are counted within 0.4 Å of the sum of their covalent radii but not across four-membered rings, and their means are over the atoms. The mean bond length averages each kind of bond's median. The formation energy is from the elements' crystals, in the same build and at the same cutoff but on their own k-meshes, with no correction. The electrons' responses are plain r²SCAN's. ε∞ and the Born charges are by perturbation theory, on a shifted 2×2×2 mesh. The spectrum is the DFT code's, of independent electrons on a 2×2×2 mesh, with the empty bands raised by HSE06's shift. Tauc's line is fitted where α is 100,000 to 400,000 per cm. The index is at 1550 nm, from that spectrum alone. The index leaves out the defects' absorption, below the Tauc gap or under 0.25 eV in r²SCAN. From that cut up to the foot of the range of Tauc's fit, or to 0.2 eV above the cut if that is higher, ε₂ is capped by a curve of Tauc's form, (1 − cut/E)², which is scaled to meet the spectrum there, so that ε₂ falls to zero with no step. That shape is a choice. The cut, and the share of ε₂ that the cap keeps, are the whole glass's. A nearly gapless cell's index can be a fifth from the others'. In plain r²SCAN this cell's gap is 0.66 eV at Γ, but 0.61 eV on the spectrum's mesh, so a gap at Γ overstates its band gap.", "check_against_measurements": "None of these values has been checked against measurements.", "atoms_in_the_cell": {"Ga": 16, "In": 6, "Te": 75}, "density_g_per_cm3": 5.529, "youngs_modulus_gpa": null, "mean_coordination": 2.825, "mean_bond_length_angstrom": 2.766, "formation_energy_ev_per_atom": -0.129, "static_dielectric_constant": 30.975, "refractive_index": 4.074, "tauc_gap_ev": null, "bulk_modulus_gpa": null, "shear_modulus_gpa": null, "electronic_dielectric_constant": 14.683, "hse06_gap_between_levels_at_gamma_ev": 0.965, "failures": [], "structure_relaxed_by_dft": {"cubic_cell_side_angstrom": 15.061, "positions_angstrom": {"Ga": [[0.211, 3.459, 12.232], [13.926, 11.433, 14.104], [11.314, 11.854, 7.6], [10.723, 4.433, 8.192], [13.909, 11.255, 2.543], [1.808, 10.635, 11.201], [7.52, 10.07, 8.147], [6.914, 3.413, 9.832], [14.794, 3.979, 3.348], [1.479, 2.287, 0.907], [7.986, 2.443, 13.803], [10.621, 7.973, 7.15], [6.706, 6.367, 13.224], [10.808, 12.31, 0.041], [11.851, 5.64, 1.822], [1.896, 8.254, 8.102]], "In": [[3.89, 3.2, 12.807], [6.296, 8.697, 1.444], [9.361, 14.993, 9.841], [8.195, 4.669, 1.822], [14.13, 7.88, 11.868], [2.996, 11.681, 2.622]], "Te": [[1.749, 4.862, 7.141], [6.033, 12.238, 7.451], [9.163, 11.728, 1.95], [12.69, 9.759, 6.57], [10.83, 13.144, 5.37], [13.929, 2.124, 1.516], [11.785, 2.103, 8.656], [13.135, 13.261, 0.875], [2.643, 10.73, 0.034], [2.254, 3.015, 3.384], [4.458, 6.536, 4.614], [11.418, 5.755, 6.096], [11.304, 5.398, 10.606], [14.346, 5.433, 10.422], [2.24, 14.943, 0.2], [1.756, 4.399, 14.311], [5.068, 9.992, 3.585], [2.056, 2.185, 10.915], [13.405, 9.467, 9.651], [5.418, 5.088, 11.301], [8.233, 7.216, 2.999], [7.346, 13.196, 10.548], [10.458, 7.873, 1.397], [4.305, 11.305, 10.963], [5.595, 1.584, 14.351], [8.843, 2.367, 11.271], [8.231, 0.709, 3.115], [6.724, 13.483, 1.484], [7.039, 0.221, 5.627], [4.811, 7.044, 14.86], [0.266, 12.491, 12.198], [11.627, 10.629, 3.979], [6.291, 2.83, 2.725], [3.933, 14.426, 2.323], [8.128, 5.024, 8.151], [13.144, 13.12, 9.065], [11.551, 10.631, 13.142], [2.134, 6.412, 10.029], [13.928, 14.373, 6.704], [14.677, 0.383, 3.637], [13.484, 2.559, 5.223], [9.73, 0.563, 7.086], [14.949, 9.607, 0.64], [12.903, 2.686, 13.065], [1.836, 8.206, 12.309], [7.772, 8.57, 12.211], [0.706, 11.972, 4.19], [9.549, 11.117, 9.461], [8.414, 8.869, 6.089], [10.595, 3.575, 2.731], [6.578, 12.642, 4.644], [5.898, 8.588, 9.663], [12.023, 7.743, 13.689], [1.295, 0.125, 7.852], [3.47, 11.488, 6.662], [14.141, 6.397, 2.846], [9.543, 14.105, 13.581], [0.834, 10.574, 8.747], [3.109, 14.261, 6.082], [7.677, 10.278, 14.477], [5.379, 1.719, 8.58], [4.873, 4.249, 6.17], [8.746, 4.975, 14.132], [11.566, 14.177, 11.374], [13.186, 5.055, 14.575], [10.561, 8.022, 9.847], [3.216, 13.854, 11.567], [0.416, 7.128, 6.332], [3.889, 5.062, 2.186], [9.915, 1.289, 0.204], [4.386, 8.424, 7.229], [5.553, 0.28, 11.072], [5.355, 11.997, 14.355], [14.381, 3.335, 7.753], [7.525, 3.832, 5.565]]}}, "notes_on_the_results": {"why_null": "Values of tauc_gap_ev that aren't known to be sound are left out. Values of youngs_modulus_gpa, bulk_modulus_gpa and shear_modulus_gpa that aren't known to be sound are left out."}, "run_times": ["melt and quench on a learned NEP in LAMMPS, and an anneal on PET-MAD-S 1.6, of which only 4 hot melts are used here, 6 runs (97 to 103 atoms): 944 to 1,308 s each on 4 vCPUs (AMD EPYC).", "r²SCAN+rVV10 dynamics in the DFT code, for one of a quench's four stages, 16 runs (97 to 103 atoms): 180 to 279 s each on one H100.", "r²SCAN+rVV10 relaxation, 4 runs (97 to 103 atoms): 121 to 249 s each on 8 vCPUs (Intel Xeon).", "r²SCAN optical spectrum and HSE06 levels in the DFT code, 4 runs (97 to 103 atoms): 135 to 244 s each on 16 vCPUs (AMD EPYC).", "r²SCAN+rVV10 elastic constants in the DFT code, with the ions' moves proposed by the learned potential PET-MAD-S 1.6, 4 runs (97 to 103 atoms): 200 to 262 s each on 16 vCPUs (AMD EPYC, Intel Xeon).", "r²SCAN response to a field in the DFT code, 2 runs (97 to 103 atoms): 24 to 29 s each on one H100.", "r²SCAN+rVV10 force constants in the DFT code, along moves proposed by the learned potential PET-MAD-S 1.6, 2 runs (97 to 103 atoms): 130 to 174 s each on 16 vCPUs (AMD EPYC, Intel Xeon)."]}